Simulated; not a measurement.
{"step": "HI* + O* → OH* + I*", "face": "θ-CuAl₂(001)", "about": "Part of a network of reactions for the thermal atomic layer deposition of CuAl2 on itself. The slab was cut from the crystal at rev-vdW-DF2's lattice (a = 6.044, c = 4.870 Å), and is 7.1 Å thick, with its lowest 55% of atoms held and Al outermost. In rev-vdW-DF2 it had the lowest surface energy of 29 endings of 9 low-index faces that aren't polar, each in its smallest cell, at chemical potentials midway between those of the film's equilibria with its two neighbouring solids. In rev-vdW-DF2's tests of this slab with Cl, CO and an adatom, a finer k-mesh than the energies' moved an energy of adsorption by up to 0.07 eV (5.8%), a wider cell (where the site was the same) by 0.02 eV (1.8%), and more held layers by 0.10 eV (8.0%), where the percentages are of those energies' mean size. The film is taken to be this form of the crystal, though it may grow in another, or be amorphous.", "method": "Plane-wave PAW DFT in our DFT code. rev-vdW-DF2 made the structures and vibrations, from starts that learned potentials proposed, and r²SCAN+rVV10, optB88-vdW and RPBE are single points on those structures. optB88-vdW is close kin to rev-vdW-DF2, so their agreement shows little, and RPBE has no dispersion, so it binds large fragments too weakly. A star marks what is adsorbed. Each fragment is alone in its cell on a clean face, where a film that grows is crowded and rough. Energies are electronic, with no zero-point energy unless they say so. The slab is Al64Cu24, with its lowest 48 atoms held, in a cell of 1.46 nm² by 25 Å, with a dipole correction. Its k-mesh is 3×3 for structures and 3×3 for energies, which are extrapolated from a Gaussian smearing of 0.2 eV. Each energy had a search for lower electronic states. rev-vdW-DF2's also tested for a magnet, and the other methods have spin only where it found one. Wavenumbers are with the slab held still, so by the reduced mass the stretch of a bond to one of its atoms is too low, by up to about half where that atom is much the lighter. Reactants and products are each at their lowest found, and apart, from runs that aren't among those timed here. Atoms count as bonded within 1.22 times the sum of their covalent radii plus 0.1 Å, and hollows of different stacking aren't told apart.", "search": "The learned potential PET-MAD began 18 scans and 40 guesses with the bonds half made, and refined the lowest, which it also tried at 24 other places. Another learned potential climbed from 32 copies of the lowest tops. DFT tried 2 of the lowest paths, and a lower one may exist. Moves between sites and conformers are taken to be faster than the step. One calculator jumped between all these structures, which is the likely cause of any warning on its trajectory's energy.", "known_errors": ["Against 15 barriers of small molecules on Ru, Rh, Ir and NiAl, derived from measurements (three are those of functionals that match molecular beams, one of them RPBE), the mean absolute error was 0.41 eV (46% of the mean size) in rev-vdW-DF2, 0.50 (55%) in r²SCAN+rVV10, 0.35 (39%) in optB88-vdW and 0.16 (18%) in RPBE. On average rev-vdW-DF2 put the 7 from the gas 0.56 eV (77%) too low, the 5 splittings on the surface 0.29 eV (31%) too low and the 3 recombinations 0.28 eV (22%) too high. In rev-vdW-DF2, 29 differences between them of over 0.2 eV (0.87 on average) were 58% off, and 86% had the right sign. So rev-vdW-DF2 missed our pass mark (0.2 eV and 25%, with differences under 50% off and 85% right in sign). RPBE met it. Trends between faces are barely tested. No measured case had a halogen, a precursor or a large ligand, or was on Mo or a silicide.", "A random 162 steps were searched again on PET-MAD alone, about three times as hard and from another seed. In rev-vdW-DF2 its top was over 0.1 eV lower (about 14% of a typical barrier) in 24, and that much higher in 11. Only 10 of the lower ones were converged saddles that lead to the products, and those were at most 0.5 eV lower.", "As a test of the program alone, VASP made r²SCAN+rVV10 single points on the same structures for 1099 steps of smaller fragments without spin. Its barriers differed from our DFT code's by a mean 0.004 eV (0.6% of their mean size), and by at most 0.03."], "outcome": "The top is a saddle that was converged on DFT's forces, with a negative curvature along its mode. DFT relaxations from its two sides gave the structures before and after it. Those could stop at 0.05 eV/Å, so either may be a shelf and no true minimum.", "top_above_the_reactants_eV": {"rev-vdW-DF2": 0.12, "r²SCAN+rVV10": 0.09, "optB88-vdW": 0.13, "RPBE": 0.12, "range": "0.04 eV, 35% of their mean size (0.04 eV without RPBE)"}, "reaction_energy_eV": {"rev-vdW-DF2": -0.76, "r²SCAN+rVV10": -1.1, "optB88-vdW": -0.67, "RPBE": -0.73, "range": "0.43 eV, 53% of their mean size (0.43 eV without RPBE)", "signs": "agree"}, "rates": {"about": "By transition-state theory, at kT/h over the highest in free energy of the top and the two sides, with no tunnelling, diffusion or count of equivalent paths. Where two fragments meet, a constant is per site, and is to be multiplied by both coverages. The adsorbate's atoms vibrate harmonically on a rigid slab, with imaginary modes and those under 50 cm⁻¹ raised to that, which understates the entropy of what is loosely bound.", "°C": [200, 300, 400], "forward": {"rev-vdW-DF2_zero_point_change_to_the_top_eV": -0.01, "rev-vdW-DF2_prefactor_over_the_top_at_300_°C_per_s": "9.3e+11", "log10_rate_constant_per_s": {"rev-vdW-DF2": [10.8, 11.0, 11.1], "r²SCAN+rVV10": [11.2, 11.3, 11.4], "optB88-vdW": [10.7, 10.9, 11.0], "RPBE": [10.8, 11.0, 11.1], "range": [0.5, 0.4, 0.4], "range_without_RPBE": [0.5, 0.4, 0.4]}}, "backward": {"rev-vdW-DF2_zero_point_change_to_the_top_eV": -0.14, "rev-vdW-DF2_prefactor_over_the_top_at_300_°C_per_s": "2.2e+12", "log10_rate_constant_per_s": {"rev-vdW-DF2": [4.4, 5.8, 6.8], "r²SCAN+rVV10": [1.1, 3.1, 4.5], "optB88-vdW": [5.3, 6.5, 7.4], "RPBE": [4.8, 6.1, 7.1], "range": [4.2, 3.4, 2.9], "range_without_RPBE": [4.2, 3.4, 2.9]}}}, "in_rev-vdW-DF2": {"apart": {"HI*": "no bond to the slab", "O*": "O to 3 Al", "I*": "I to 2 Al", "OH*": "O to 2 Al"}, "along_the_path": {"before": {"eV_against_the_top_on_the_structures_mesh": -0.03, "parting_I1–H2_Å": 1.65, "forming_H2–O3_Å": 1.91, "bonded": "O to 3 Al"}, "top": {"eV_against_the_top_on_the_structures_mesh": 0.0, "parting_I1–H2_Å": 1.72, "forming_H2–O3_Å": 1.56, "bonded": "O to 3 Al"}, "after": {"eV_against_the_top_on_the_structures_mesh": -1.06, "parting_I1–H2_Å": 2.38, "forming_H2–O3_Å": 1.0, "bonded": "I to 1 Al; O to 2 Al"}}, "at_the_top": {"bonds_to_the_slab_Å": {"O3–Al(s)": [1.84, 1.84, 2.18]}, "own_bonds_Å": {"I1–H2": 1.72}, "bader_charge_e": -1.76, "bader_charges_e": {"I1": -0.22, "H2": 0.16, "O3": -1.7}, "work_function_eV": {"clean": 4.06, "with_it": 4.3}, "largest_move_of_a_slab_atom_Å": 0.45, "wavenumbers_cm-1": "66i 7 26 180 344 443 556 612 1377", "structure_Å": "I1 0.00 0.00 3.63; H2 0.81 0.94 2.43; O3 1.19 1.42 0.99; Al(s) 2.58 0.76 -0.02; Al(s) -0.25 -0.04 0.22; Al(s) 0.50 2.82 0.02"}}, "notes_on_the_results": {"doubts": ["The minimum just after the top lies 0.22 eV below the products apart, so the way back from there is that much higher."]}, "run_times": ["a search for a fragment's poses with the learned potential PET-MAD (90 atoms): 106 s on 16 vCPUs (AMD EPYC).", "a search for a step's saddles with the learned potential PET-MAD (91 atoms): 1,896 s on 16 vCPUs (AMD EPYC).", "rev-vdW-DF2 search for a saddle and its ends in our DFT code, with the learned potential PET-MAD choosing the steps, 2 runs (91 atoms): 330 to 872 s each on 16 vCPUs (AMD EPYC).", "rev-vdW-DF2 relaxation of a slab in our DFT code (88 atoms): 45 s on 16 vCPUs (AMD EPYC).", "rev-vdW-DF2 single point on a slab in our DFT code, with a search for lower electronic states, 3 runs (88 to 91 atoms): 29 to 281 s each on 16 vCPUs (AMD EPYC).", "r²SCAN+rVV10 single point on a slab in our DFT code, with a search for lower electronic states, 2 runs (88 to 91 atoms): 112 to 163 s each on 16 vCPUs (AMD EPYC).", "optB88-vdW single point on a slab in our DFT code, with a search for lower electronic states, 2 runs (88 to 91 atoms): 32 to 77 s each on 16 vCPUs (AMD EPYC).", "RPBE single point on a slab in our DFT code, with a search for lower electronic states, 2 runs (88 to 91 atoms): 34 to 41 s each on 16 vCPUs (AMD EPYC).", "searches for saddles and their ends with a learned potential, and not DFT (91 atoms): 12 s on one shared H100.", "rev-vdW-DF2 force constants of an adsorbate by finite differences in our DFT code (91 atoms): 563 s on 16 vCPUs (AMD EPYC)."]}